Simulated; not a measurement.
{"formula": "Cs2KCo(CN)6", "space_group": "P2_1/c", "property": "large polarons", "method": {"name": "r²SCAN, by Fröhlich's model and Feynman's solution of it, from the band masses, the Born charges and the vibrations at Γ", "program": "dft", "known_error": "In our tests on six simple semiconductors and halides, the electrons' coupling lay within 20% of the value that follows from measurements in five (listed by Devreese, arXiv:cond-mat/0004497) and was half of it in CuCl (whose measured phonon we took from memory), and holes, edges of d or f bands and compounds of Pb, Bi or Po weren't tested."}, "notes": ["Masses are in electron masses, at the polar phonons' energy from each band edge, and α is the Fröhlich coupling. The model leaves out short-range forces, which can trap a carrier whatever its α.", "Here k is in the reciprocal vectors of the cell that is given.", "The remaining notes are on the crystal's structure and ground state.", "The gap in r²SCAN is typically 20 to 30% too narrow, by our tests.", "r²SCAN puts the magnetic metals Cr, Fe and Co too low in energy beside many of their compounds, so this crystal's energy above the hull may be too high."], "values": {"electron_frohlich_coupling": null, "electron_polaron_binding_meV": null, "electron_polaron_mass_m_e": null, "hole_frohlich_coupling": null, "hole_polaron_binding_meV": null, "hole_polaron_mass_m_e": null, "mean_longitudinal_polar_phonon_meV": 15}, "structure": {"cell": {"a": 7.655, "b": 8.116, "c": 13.365, "beta": 124.32}, "sites": [["Cs", "4e", 0.2251, 0.0698, 0.7482], ["K", "2a", 0, 0, 0], ["Co", "2d", 0.5, 0, 0.5], ["C", "4e", 0.2693, 0.1263, 0.4686], ["C", "4e", 0.3362, 0.6918, 0.9597], ["C", "4e", 0.4099, 0.0225, 0.3382], ["N", "4e", 0.1236, 0.2035, 0.4469], ["N", "4e", 0.2325, 0.6903, 0.4335], ["N", "4e", 0.355, 0.0398, 0.2381]], "relaxed_in": "r²SCAN", "starting_structure": "a calculated one from the Materials Project"}, "ground_state": {"method": "r²SCAN", "program": "dft", "energy_above_hull_meV_per_atom": 25, "magnetic_order": "none"}, "notes_on_the_results": {"notes": ["ε∞ is 2.37 and ε₀ is 5.16, and 1/ε∞ − 1/ε₀, as a mean over directions, is 0.227. The longitudinal polar modes that screen most lie between 8 and 24 meV.", "Electrons, at the zone-boundary point k = (0.5, 0.5, −0.5): the conductivity mass is 11, and α uses ⟨√m⟩² = 14, over 2 bands. Summed over the polar modes, α is 27.06, and with a mean phonon of 15 meV the length √(ħ/2mω) is 4.2 Å. The polaron is bound by 1230 meV, and its mass is 180000. With the band's anisotropy, the coupling is taken to add to the polaron's mass as α = 30.52 would in a round band. The bands' mixing, which is left out, would make the polaron heavier. By direction and band, the masses run from about 6.8 to 68 or more, so one mass stands for them only roughly. The polaron's binding and mass are unsure, since so strongly coupled a carrier may well trap itself and hop, which a large polaron's model doesn't describe. None of these numbers for the electrons counts as a value, since in r²SCAN another valley at Γ, or a flat stretch of the band, lies within 0.05 eV of their edge, and the model leaves that out.", "Holes, at the zone-boundary point k = (0.5, 0.5, −0.5): their bands are flat in some direction, so they have no mass, and the model doesn't apply."]}, "run_times": {"this_property": ["r²SCAN DFPT Γ-point phonons, permittivity and Born charges with their ground state (32 atoms, 18 k-points, further k-points of its own for the field's response): 3.0 min on 16 vCPUs (Intel Xeon).", "r²SCAN single point with band energies, 5 runs (32 atoms, 18 k-points): from 9 s (bands at 7 k-points) to 83 s (bands at 105 k-points) on 16 vCPUs (Intel Xeon), summing to 2.3 min.", "Together these used 84 vCPU-minutes."]}}